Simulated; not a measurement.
{"series": "Wet etching of SiH(OH)–SiH₂ in the ring SiH(OH)(SiH₂)₄, with 3 further water molecules", "what_changes": "the etchant", "about": "These values are gathered from the members' own records, and the series may have further members that aren't given here. A pair of members is compared in the methods that have both. The methods disagree on it if two put it in opposite orders, each by more than any stated margin, and it's otherwise too close to tell if one is within that margin. Signs are counted likewise. A percentage is null where the mean size is within the margin. Agreement between methods doesn't show that they're right.", "quantities": [{"quantity": "the free-energy barrier at 25 °C, in kJ/mol, as the largest rise from the separate reactants, their complex or an intermediate", "methods_and_checks": ["Each cluster is a free molecule, whose name gives the bond that breaks after a dash, or as atoms 1 and 2 of its SMILES, and one step's rate isn't a film's etch rate. The functionals' values are def2-TZVPD single points by PySCF 2.15.1, in SMD water unless another continuum is named, on B3LYP-D4's structures, which a learned potential proposed, and with B3LYP-D4's vibrations. Any CCSD(T) is Psi4 1.11's DLPNO, with MP2's correction to the basis limit and ωB97M-V's solvation. The separate reactants are the cluster alone, and the etchant with its waters, each at 1 mol/L but for water, which is pure. Every method's barrier is along the path whose top is the lowest found by ωB97M-V, though it may start from a minimum beside that path, and every method's highest free energy is on that same path, which needn't be the lowest by the other methods. These calculations missed their check against measurements. ωB97M-V's barriers are 13 kJ/mol (17%) off on average for molecules in water, and order 49 of 53 clearly different pairs rightly, but its differences are about as far off as the measured ones are large. Against films' etch rates it's 27 kJ/mol (30%) off for Si, Ge and their compounds, and 44 (54%) too low for metals' oxides. It orders only 24 of 35 clear pairs of films rightly, and wrongly makes nitride faster than silica in dilute HF, and Ge slower than Si in H₂O₂.", {"for": ["H₂O₂, as an oxidant", "HO₂⁻, as an oxidant", "peracetic acid, as an oxidant"], "about": "In our oxidations by peroxides, ωB97M-V is on average 14 kJ/mol (about 12% of the barrier) above CCSD(T) at 100 highest saddles whose O–O is over 1.7 Å, by up to 49, but on average level with it at 292 shorter ones. So a barrier with a long O–O is probably too high, and its choice between two mechanisms with unlike O–O lengths is unreliable."}, {"for": ["H₂O₂, as an oxidant", "HO₂⁻, as an oxidant", "peracetic acid, as an oxidant"], "about": "The products' complex is the lowest oxidised form that was found, which may lie further steps beyond the last saddle."}], "members": [{"member": "water", "note": "Direct.", "ωB97M-V": 85.5, "PBE0-D3(BJ)": 84.7, "r²SCAN-D4": 83.2, "LC-ωPBE-D3(BJ)": 100.3, "ωB97M-V in C-PCM": 94.9}, {"member": "HF", "note": "Associative.", "ωB97M-V": 66.1, "PBE0-D3(BJ)": 73.2, "r²SCAN-D4": 69.9, "LC-ωPBE-D3(BJ)": 87.3, "ωB97M-V in C-PCM": 78.4}, {"member": "F⁻", "note": "Associative.", "ωB97M-V": 36.4, "PBE0-D3(BJ)": 43.6, "r²SCAN-D4": 38.2, "LC-ωPBE-D3(BJ)": 61.7, "ωB97M-V in C-PCM": 31.5}, {"member": "HF₂⁻", "note": "Associative.", "ωB97M-V": 57.5, "PBE0-D3(BJ)": 60.9, "r²SCAN-D4": 55.4, "LC-ωPBE-D3(BJ)": 81.0, "ωB97M-V in C-PCM": 51.6}, {"member": "H₂O₂, as an oxidant", "note": "Oxidation in several steps.", "ωB97M-V": 87.1, "PBE0-D3(BJ)": 72.4, "r²SCAN-D4": 54.7, "LC-ωPBE-D3(BJ)": 107.1, "ωB97M-V in C-PCM": 85.0}, {"member": "HO₂⁻, as an oxidant", "note": "Oxidation in several steps.", "ωB97M-V": 25.8, "PBE0-D3(BJ)": 33.7, "r²SCAN-D4": 29.6, "LC-ωPBE-D3(BJ)": 43.2, "ωB97M-V in C-PCM": 25.2}, {"member": "peracetic acid, as an oxidant", "note": "Oxidation in several steps.", "ωB97M-V": 77.0, "PBE0-D3(BJ)": 75.9, "r²SCAN-D4": 68.7, "LC-ωPBE-D3(BJ)": 93.5, "ωB97M-V in C-PCM": 83.0}], "agreement": {"margin": 4.0, "all methods": {"on_each_member's_sign": {"agree": 7, "disagree": 0}, "on_each_pair's_order": {"agree": 16, "disagree": 3, "too_close_to_tell": 2}}, "PBE0-D3(BJ) against ωB97M-V": {"on_each_member's_sign": {"agree": 7, "disagree": 0}, "on_each_pair's_order": {"agree": 17, "disagree": 0, "too_close_to_tell": 4}, "mean_difference": 1.29, "mean_absolute_difference_as_percent_of_the_mean_size": 9.7, "mean_absolute_difference_in_changes_between_members_as_percent_of_their_mean_size": 30.6}, "r²SCAN-D4 against ωB97M-V": {"on_each_member's_sign": {"agree": 7, "disagree": 0}, "on_each_pair's_order": {"agree": 16, "disagree": 2, "too_close_to_tell": 3}, "mean_difference": -5.1, "mean_absolute_difference_as_percent_of_the_mean_size": 12.5, "mean_absolute_difference_in_changes_between_members_as_percent_of_their_mean_size": 45.4}, "LC-ωPBE-D3(BJ) against ωB97M-V": {"on_each_member's_sign": {"agree": 7, "disagree": 0}, "on_each_pair's_order": {"agree": 20, "disagree": 0, "too_close_to_tell": 1}, "mean_difference": 19.8, "mean_absolute_difference_as_percent_of_the_mean_size": 31.9, "mean_absolute_difference_in_changes_between_members_as_percent_of_their_mean_size": 16.3}, "ωB97M-V in C-PCM against ωB97M-V": {"on_each_member's_sign": {"agree": 7, "disagree": 0}, "on_each_pair's_order": {"agree": 19, "disagree": 0, "too_close_to_tell": 2}, "mean_difference": 2.03, "mean_absolute_difference_as_percent_of_the_mean_size": 9.5, "mean_absolute_difference_in_changes_between_members_as_percent_of_their_mean_size": 30.3}}}, {"quantity": "the path's highest free energy above the separate reactants at 25 °C, in kJ/mol", "methods_and_checks": ["Each cluster is a free molecule, whose name gives the bond that breaks after a dash, or as atoms 1 and 2 of its SMILES, and one step's rate isn't a film's etch rate. The functionals' values are def2-TZVPD single points by PySCF 2.15.1, in SMD water unless another continuum is named, on B3LYP-D4's structures, which a learned potential proposed, and with B3LYP-D4's vibrations. Any CCSD(T) is Psi4 1.11's DLPNO, with MP2's correction to the basis limit and ωB97M-V's solvation. The separate reactants are the cluster alone, and the etchant with its waters, each at 1 mol/L but for water, which is pure. Every method's barrier is along the path whose top is the lowest found by ωB97M-V, though it may start from a minimum beside that path, and every method's highest free energy is on that same path, which needn't be the lowest by the other methods. These calculations missed their check against measurements. ωB97M-V's barriers are 13 kJ/mol (17%) off on average for molecules in water, and order 49 of 53 clearly different pairs rightly, but its differences are about as far off as the measured ones are large. Against films' etch rates it's 27 kJ/mol (30%) off for Si, Ge and their compounds, and 44 (54%) too low for metals' oxides. It orders only 24 of 35 clear pairs of films rightly, and wrongly makes nitride faster than silica in dilute HF, and Ge slower than Si in H₂O₂.", {"for": ["H₂O₂, as an oxidant", "HO₂⁻, as an oxidant", "peracetic acid, as an oxidant"], "about": "In our oxidations by peroxides, ωB97M-V is on average 14 kJ/mol (about 12% of the barrier) above CCSD(T) at 100 highest saddles whose O–O is over 1.7 Å, by up to 49, but on average level with it at 292 shorter ones. So a barrier with a long O–O is probably too high, and its choice between two mechanisms with unlike O–O lengths is unreliable."}, {"for": ["H₂O₂, as an oxidant", "HO₂⁻, as an oxidant", "peracetic acid, as an oxidant"], "about": "The products' complex is the lowest oxidised form that was found, which may lie further steps beyond the last saddle."}], "members": [{"member": "water", "ωB97M-V": 85.5, "PBE0-D3(BJ)": 84.7, "r²SCAN-D4": 83.2, "LC-ωPBE-D3(BJ)": 100.3, "ωB97M-V in C-PCM": 94.9}, {"member": "HF", "ωB97M-V": 66.1, "PBE0-D3(BJ)": 73.2, "r²SCAN-D4": 69.9, "LC-ωPBE-D3(BJ)": 87.3, "ωB97M-V in C-PCM": 78.4}, {"member": "F⁻", "ωB97M-V": 36.4, "PBE0-D3(BJ)": 43.6, "r²SCAN-D4": 38.2, "LC-ωPBE-D3(BJ)": 61.7, "ωB97M-V in C-PCM": 31.5}, {"member": "HF₂⁻", "ωB97M-V": 57.5, "PBE0-D3(BJ)": 60.9, "r²SCAN-D4": 55.4, "LC-ωPBE-D3(BJ)": 81.0, "ωB97M-V in C-PCM": 51.6}, {"member": "H₂O₂, as an oxidant", "ωB97M-V": 87.1, "PBE0-D3(BJ)": 72.4, "r²SCAN-D4": 54.7, "LC-ωPBE-D3(BJ)": 107.1, "ωB97M-V in C-PCM": 85.0}, {"member": "HO₂⁻, as an oxidant", "ωB97M-V": 24.9, "PBE0-D3(BJ)": 30.1, "r²SCAN-D4": 22.6, "LC-ωPBE-D3(BJ)": 43.2, "ωB97M-V in C-PCM": 18.6}, {"member": "peracetic acid, as an oxidant", "ωB97M-V": 77.0, "PBE0-D3(BJ)": 75.9, "r²SCAN-D4": 68.7, "LC-ωPBE-D3(BJ)": 93.5, "ωB97M-V in C-PCM": 83.0}], "agreement": {"margin": 4.0, "all methods": {"on_each_member's_sign": {"agree": 7, "disagree": 0}, "on_each_pair's_order": {"agree": 16, "disagree": 3, "too_close_to_tell": 2}}, "PBE0-D3(BJ) against ωB97M-V": {"on_each_member's_sign": {"agree": 7, "disagree": 0}, "on_each_pair's_order": {"agree": 17, "disagree": 0, "too_close_to_tell": 4}, "mean_difference": 0.9, "mean_absolute_difference_as_percent_of_the_mean_size": 9.1, "mean_absolute_difference_in_changes_between_members_as_percent_of_their_mean_size": 29.0}, "r²SCAN-D4 against ωB97M-V": {"on_each_member's_sign": {"agree": 7, "disagree": 0}, "on_each_pair's_order": {"agree": 16, "disagree": 2, "too_close_to_tell": 3}, "mean_difference": -5.97, "mean_absolute_difference_as_percent_of_the_mean_size": 12.2, "mean_absolute_difference_in_changes_between_members_as_percent_of_their_mean_size": 42.4}, "LC-ωPBE-D3(BJ) against ωB97M-V": {"on_each_member's_sign": {"agree": 7, "disagree": 0}, "on_each_pair's_order": {"agree": 20, "disagree": 0, "too_close_to_tell": 1}, "mean_difference": 19.9, "mean_absolute_difference_as_percent_of_the_mean_size": 32.1, "mean_absolute_difference_in_changes_between_members_as_percent_of_their_mean_size": 15.9}, "ωB97M-V in C-PCM against ωB97M-V": {"on_each_member's_sign": {"agree": 7, "disagree": 0}, "on_each_pair's_order": {"agree": 19, "disagree": 0, "too_close_to_tell": 2}, "mean_difference": 1.21, "mean_absolute_difference_as_percent_of_the_mean_size": 10.8, "mean_absolute_difference_in_changes_between_members_as_percent_of_their_mean_size": 32.0}}}, {"quantity": "the free energy of the whole reaction with the neutral reagent, between separate molecules with no explicit water at 25 °C, in kJ/mol", "methods_and_checks": ["Each cluster is a free molecule, whose name gives the bond that breaks after a dash, or as atoms 1 and 2 of its SMILES, and one step's rate isn't a film's etch rate. The functionals' values are def2-TZVPD single points by PySCF 2.15.1, in SMD water unless another continuum is named, on B3LYP-D4's structures, which a learned potential proposed, and with B3LYP-D4's vibrations. Any CCSD(T) is Psi4 1.11's DLPNO, with MP2's correction to the basis limit and ωB97M-V's solvation. The separate reactants are the cluster alone, and the etchant with its waters, each at 1 mol/L but for water, which is pure.", "Against eight measured equilibria, ωB97M-V's net reactions are 28 kJ/mol (109%) too favourable for the four in which HF replaces a borate's OH, and 6 (47%) off on average for the rest.", {"for": ["HF"], "about": "Against the NBS tables (Wagman et al., J. Phys. Chem. Ref. Data 11, Suppl. 2, 1982), ωB97M-V in SMD hydrates a lone HF 14 kJ/mol (43%) too weakly, and a water 4 kJ/mol (16%) too strongly, which by itself makes the side with HF too high."}], "members": [{"member": "water", "ωB97M-V": -90.4, "PBE0-D3(BJ)": -69.9, "r²SCAN-D4": -83.0, "LC-ωPBE-D3(BJ)": -79.1, "CCSD(T)": -82.4, "ωB97M-V in C-PCM": -92.0}, {"member": "HF", "ωB97M-V": -123.9, "PBE0-D3(BJ)": -101.9, "r²SCAN-D4": -118.2, "LC-ωPBE-D3(BJ)": -111.5, "CCSD(T)": -115.8, "ωB97M-V in C-PCM": -122.7}, {"member": "H₂O₂, as an oxidant", "ωB97M-V": -524.8, "PBE0-D3(BJ)": -497.8, "r²SCAN-D4": -512.8, "LC-ωPBE-D3(BJ)": -515.1, "CCSD(T)": -532.2, "ωB97M-V in C-PCM": -526.8}, {"member": "peracetic acid, as an oxidant", "ωB97M-V": -528.2, "PBE0-D3(BJ)": -498.8, "r²SCAN-D4": -506.6, "LC-ωPBE-D3(BJ)": -519.5, "CCSD(T)": -532.8, "ωB97M-V in C-PCM": -528.2}], "agreement": {"margin": 4.0, "all methods": {"on_each_member's_sign": {"agree": 4, "disagree": 0}, "on_each_pair's_order": {"agree": 5, "disagree": 1}}, "PBE0-D3(BJ) against ωB97M-V": {"on_each_member's_sign": {"agree": 4, "disagree": 0}, "on_each_pair's_order": {"agree": 5, "disagree": 0, "too_close_to_tell": 1}, "mean_difference": 24.7, "mean_absolute_difference_as_percent_of_the_mean_size": 7.8, "mean_absolute_difference_in_changes_between_members_as_percent_of_their_mean_size": 1.8}, "r²SCAN-D4 against ωB97M-V": {"on_each_member's_sign": {"agree": 4, "disagree": 0}, "on_each_pair's_order": {"agree": 5, "disagree": 0, "too_close_to_tell": 1}, "mean_difference": 11.7, "mean_absolute_difference_as_percent_of_the_mean_size": 3.7, "mean_absolute_difference_in_changes_between_members_as_percent_of_their_mean_size": 3.1}, "LC-ωPBE-D3(BJ) against ωB97M-V": {"on_each_member's_sign": {"agree": 4, "disagree": 0}, "on_each_pair's_order": {"agree": 5, "disagree": 0, "too_close_to_tell": 1}, "mean_difference": 10.5, "mean_absolute_difference_as_percent_of_the_mean_size": 3.3, "mean_absolute_difference_in_changes_between_members_as_percent_of_their_mean_size": 0.7}, "CCSD(T) against ωB97M-V": {"on_each_member's_sign": {"agree": 4, "disagree": 0}, "on_each_pair's_order": {"agree": 5, "disagree": 0, "too_close_to_tell": 1}, "mean_difference": 1.03, "mean_absolute_difference_as_percent_of_the_mean_size": 2.2, "mean_absolute_difference_in_changes_between_members_as_percent_of_their_mean_size": 3.4}, "ωB97M-V in C-PCM against ωB97M-V": {"on_each_member's_sign": {"agree": 4, "disagree": 0}, "on_each_pair's_order": {"agree": 5, "disagree": 0, "too_close_to_tell": 1}, "mean_difference": -0.6, "mean_absolute_difference_as_percent_of_the_mean_size": 0.4, "mean_absolute_difference_in_changes_between_members_as_percent_of_their_mean_size": 0.7}}}]}